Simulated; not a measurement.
{"formula": "LuYO2(O2)", "space_group": "Cm", "property": "point defect", "of": {"defect": "interstitial H"}, "method": {"name": "r²SCAN supercell at one k-point, searched from several starting structures in PBEsol, corrected for its size, and set against HSE06's band edges", "program": "VASP 6.6.1, with our DFT code for the band edges and the permittivity, and pydefect 0.10.1 for the correction"}, "notes": ["Charges from +1 to −1 were calculated, in a supercell of 66 atoms whose images lie 9.5 Å apart. There, at one mean-value k-point, away from Γ, VASP relaxed eleven defect structures with PBEsol, and then, with r²SCAN, the best at each charge that the defect held. A relaxation stops, often at its first step in the second functional, once it is predicted to gain under 4 meV more in the first or 8 meV in the second, and that gain is counted. One that runs out of steps may have up to 50 meV left. The size correction (after Kumagai and Oba) uses a static permittivity of 10.4 to 11.6 by axis.", "Only its likeliest places were calculated, so a lower one may have been missed. Only the nearest neighbours are listed, so longer bonds may be left out.", "The remaining notes are on the crystal's structure and ground state.", "The gap in r²SCAN is typically 20 to 30% too narrow, by our tests."], "caution": "Some of these results are doubtful; see the notes after them.", "structure": {"cell": {"a": 6.77, "b": 3.65, "c": 6.103, "beta": 96.04}, "sites": [["Lu", "2a", 0, 0, 0], ["Y", "2a", 0.3635, 0, 0.457], ["O", "2a", 0.0346, 0, 0.3693], ["O", "2a", 0.327, 0, 0.0773], ["O", "2a", 0.5872, 0, 0.7842], ["O", "2a", 0.7745, 0, 0.6817]], "relaxed_in": "r²SCAN", "starting_structure": "a calculated one from the Alexandria database"}, "values": {"stable_charges": null, "transition_levels": null, "formation_energy_with_fermi_level_at_valence_band_top_eV": null, "formation_energy_with_fermi_level_in_mid_gap_eV": null}, "ground_state": {"method": "r²SCAN", "program": "our DFT code", "energy_above_hull_meV_per_atom": 17, "magnetic_order": "none"}, "notes_on_the_results": {"notes": ["The band edges are HSE06's, by our DFT code, 5.9 eV apart. Aligned by the mean electrostatic potential, HSE06's valence-band top lies 0.90 eV below r²SCAN's, and its conduction-band bottom 0.61 eV above r²SCAN's, whose gap is 4.35 eV with the supercell's settings. Unless it is said below, a deep level stays put while those edges move, so its depth changes by that edge's shift.", "The defect's levels aren't settled, since at a charge of 0 a run didn't finish or didn't settle.", "The study goes on without counting those runs of the defect, so none of the numbers below is settled. As the Fermi level rises through the gap, the defect's charge goes from +1 to −1. (+1/−1) lies 2.29 eV above the valence-band top and 3.57 eV below the conduction-band bottom. It takes more than one electron at once, but there the charge 0 lies 0.01 eV higher with its hole self-trapped (and its self-interaction taken out), so near that a negative U isn't shown. A missing state could only deepen the donor and acceptor levels.", "At a charge of +1, it has 1 O at 0.99 Å. At a charge of −1, it has 1 O at 1.01 Å.", "Formation energy, not settled: 1.44 eV with the Fermi level in mid-gap (−0.21 eV at the valence-band top and −1.49 eV at the conduction-band bottom), with a chemical potential, counted from the element at 0 K, of −1.77 eV for H, in equilibrium with solid Y₂O₂(O₂) (structure by analogy) and solid YO(OH) from the Materials Project. By these energies the crystal can't form from O₂ at 1000 K and 1 bar (−1.10 eV for O), so, of the growths that its competing phases allow, the one that needs the least of that gas is taken, whether or not it is the best. Steam and other gaseous compounds are counted only as solids at 0 K, so in a crystal that hydrogen reduces easily the true energy is higher. Where the energy is below zero, the defect would form until it had moved the Fermi level. These energies put the crystal 14 meV per atom above its competing phases of other formulas, which is within the functional's error, so it is taken as level with them, which narrows the chemical potentials' range or fixes them. From H₂ gas at 1000 K and 1 bar, whatever else that would form, H⁺ costs −1.28 eV with the Fermi level at the valence-band top.", "At a charge of 0 the defect can capture an electron from the conduction-band bottom, which frees 3.57 eV. Its luminescence isn't settled, since its levels aren't, so these numbers are only for information. The atoms then move, by 3.4 amu^½ Å in mass-weighted distance, and give 1.42 eV to phonons, so the emission peaks at 2.16 eV. Of that relaxation, 0.35 eV is the correction for the cell's size, mostly for the ions' polarisation beyond it. The motion and its forces are only those within the cell. By the forces that set off that motion, the phonons' mean energy is 86 meV, and so the Huang–Rhys factor is 17. That makes the band 0.82 eV wide at half its height in the cold, and 0.85 eV at 300 K. The two states' parabolas cross 0.82 eV up, which is the classical barrier to capture without light. Any error in HSE06's gap passes into these energies. This capture is at the level (0/−1), 2.28 eV above the valence-band top and 3.57 eV below the conduction-band bottom. That isn't among the levels above, since the state at a charge of 0 misses being stable by 0.01 eV where it comes nearest. In that state the hole traps itself. It is shared by two O, which close from 2.34 to 2.13 Å and hold 48% and 25% of its orbital. Another bond of 1.48 Å, between one H and one O, shortens by 0.46 Å. Farther out, one H at 3.35 Å moves most, by 0.45 Å.", "At a charge of 0 at least one starting structure didn't settle, or rearranged the whole cell, and is left out. In r²SCAN the lowest state at a charge of −1 came from the proton's own structure, and lies 1.85 eV below the best from the other starting structures. From +1 to that state the H stays bonded to O, and one O–O bond lengthens from 1.48 to 2.34 Å."], "on_the_method": {"known_error": "This sort of defect wasn't checked systematically, but donors' levels deeper than 0.1 eV were 0.4 eV from measured ones on average, and anion vacancies' 0.6 eV; formation energies were 0.5 eV off for Schottky and Frenkel pairs, nearly all in halides, and a like calculation of neutral oxygen vacancies was 0.8 eV off."}}, "run_times": {"this_property": ["Our DFT code, r²SCAN single point (6 atoms, 128 k-points): 10 s on 4 vCPUs (Intel Xeon Platinum 8488C).", "Our DFT code, HSE06 single point with band energies (6 atoms, 75 k-points, bands at 8 k-points): 32 s on 16 vCPUs (AMD EPYC).", "Our DFT code, r²SCAN single point with band energies (6 atoms, 256 k-points, bands at 4 k-points): 7 s on 4 vCPUs (Intel Xeon 6975P-C).", "Our DFT code, r²SCAN DFPT Γ-point phonons, permittivity and Born charges with their ground state (6 atoms, 128 k-points, further k-points of its own for the field's response): 22 s on 4 vCPUs (Intel Xeon 6975P-C).", "pydefect, finite-size charge corrections, 21 runs: 2 to 4 s each on 4 vCPUs, summing to 55 s.", "Its runs, timed or not, include those on the perfect crystal, and any on an element, but not those behind its hull of competing phases."]}}